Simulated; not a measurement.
{"step": "CH3OH* + F* → CH3O* + HF*", "face": "Ir(211)", "about": "Part of a network of reactions for the thermal atomic layer deposition of Ir on itself. The slab was cut from the crystal at rev-vdW-DF2's lattice (a = 3.859 Å), and is 8.5 Å thick, with its lowest 50% of atoms held. It has (111) terraces three atoms wide, between (100) steps. In rev-vdW-DF2's tests of this slab with Cl, CO and an adatom, a finer k-mesh than the energies' moved an energy of adsorption by up to 0.008 eV (0.4%), a wider cell (where the site was the same) by 0.009 eV (0.5%), and more held layers by 0.02 eV (1.2%), where the percentages are of those energies' mean size.", "method": "Plane-wave PAW DFT in our DFT code. rev-vdW-DF2 made the structures and vibrations, from starts that learned potentials proposed, and r²SCAN+rVV10, optB88-vdW and RPBE are single points on those structures. optB88-vdW is close kin to rev-vdW-DF2, so their agreement shows little, and RPBE has no dispersion, so it binds large fragments too weakly. A star marks what is adsorbed. Each fragment is alone in its cell on a clean face, where a film that grows is crowded and rough. Energies are electronic, with no zero-point energy unless they say so. The slab is Ir72, with its lowest 36 atoms held, in a cell of 1.09 nm² by 25 Å, with a dipole correction. Its k-mesh is 2×2 shifted for structures and 3×3 shifted for energies, which are extrapolated from a Gaussian smearing of 0.2 eV. Each energy had a search for lower electronic states. rev-vdW-DF2's also tested for a magnet, and the other methods have spin only where it found one. Wavenumbers are with the slab held still, so by the reduced mass the stretch of a bond to one of its atoms is too low, by up to about half where that atom is much the lighter. Reactants and products are each at their lowest found, and apart, from runs that aren't among those timed here. Atoms count as bonded within 1.22 times the sum of their covalent radii plus 0.1 Å, and hollows of different stacking aren't told apart.", "search": "The learned potential PET-MAD began 18 scans and 40 guesses with the bonds half made, and refined the lowest, which it also tried at 24 other places. Another learned potential climbed from 32 copies of the lowest tops. DFT tried 3 of the lowest paths, and a lower one may exist. Moves between sites and conformers are taken to be faster than the step. One calculator jumped between all these structures, which is the likely cause of any warning on its trajectory's energy.", "known_errors": ["Against 15 barriers of small molecules on Ru, Rh, Ir and NiAl, derived from measurements (three are those of functionals that match molecular beams, one of them RPBE), the mean absolute error was 0.41 eV (46% of the mean size) in rev-vdW-DF2, 0.50 (55%) in r²SCAN+rVV10, 0.35 (39%) in optB88-vdW and 0.16 (18%) in RPBE. On average rev-vdW-DF2 put the 7 from the gas 0.56 eV (77%) too low, the 5 splittings on the surface 0.29 eV (31%) too low and the 3 recombinations 0.28 eV (22%) too high. In rev-vdW-DF2, 29 differences between them of over 0.2 eV (0.87 on average) were 58% off, and 86% had the right sign. So rev-vdW-DF2 missed our pass mark (0.2 eV and 25%, with differences under 50% off and 85% right in sign). RPBE met it. Trends between faces are barely tested. No measured case had a halogen, a precursor or a large ligand, or was on Mo or a silicide.", "A random 162 steps were searched again on PET-MAD alone, about three times as hard and from another seed. In rev-vdW-DF2 its top was over 0.1 eV lower (about 14% of a typical barrier) in 24, and that much higher in 11. Only 10 of the lower ones were converged saddles that lead to the products, and those were at most 0.5 eV lower.", "As a test of the program alone, VASP made r²SCAN+rVV10 single points on the same structures for 1099 steps of smaller fragments without spin. Its barriers differed from our DFT code's by a mean 0.004 eV (0.6% of their mean size), and by at most 0.03."], "outcome": "The top is a saddle that was converged on DFT's forces, with a negative curvature along its mode. DFT relaxations from its two sides gave the structures before and after it. Those could stop at 0.05 eV/Å, so either may be a shelf and no true minimum. The saddle's mode hardly changes the reacting O–H or H–F distance, so it's mainly another motion, such as a turn, a slide or an approach to the slab.", "top_above_the_reactants_eV": {"rev-vdW-DF2": 0.23, "r²SCAN+rVV10": 0.29, "optB88-vdW": 0.23, "RPBE": 0.23, "range": "0.06 eV, 24% of their mean size (0.06 eV without RPBE)"}, "reaction_energy_eV": {"rev-vdW-DF2": 0.08, "r²SCAN+rVV10": 0.17, "optB88-vdW": 0.09, "RPBE": 0.04, "range": "0.13 eV, of values near zero (0.09 eV without RPBE)", "signs": "agree"}, "rates": {"about": "By transition-state theory, at kT/h over the highest in free energy of the top and the two sides, with no tunnelling, diffusion or count of equivalent paths. Where two fragments meet, a constant is per site, and is to be multiplied by both coverages. The adsorbate's atoms vibrate harmonically on a rigid slab, with imaginary modes and those under 50 cm⁻¹ raised to that, which understates the entropy of what is loosely bound.", "°C": [200, 300, 400], "forward": {"rev-vdW-DF2_zero_point_change_to_the_top_eV": -0.02, "rev-vdW-DF2_prefactor_over_the_top_at_300_°C_per_s": "3.6e+11", "log10_rate_constant_per_s": {"rev-vdW-DF2": [9.4, 9.7, 10.0], "r²SCAN+rVV10": [8.7, 9.2, 9.5], "optB88-vdW": [9.4, 9.7, 10.0], "RPBE": [9.3, 9.7, 9.9], "range": [0.7, 0.5, 0.5], "range_without_RPBE": [0.7, 0.5, 0.5]}}, "backward": {"rev-vdW-DF2_zero_point_change_to_the_top_eV": 0.05, "rev-vdW-DF2_prefactor_over_the_top_at_300_°C_per_s": "1.1e+11", "log10_rate_constant_per_s": {"rev-vdW-DF2": [9.0, 9.3, 9.5], "r²SCAN+rVV10": [9.3, 9.5, 9.7], "optB88-vdW": [9.2, 9.4, 9.6], "RPBE": [8.5, 8.9, 9.1], "range": [0.8, 0.6, 0.6], "range_without_RPBE": [0.3, 0.2, 0.2]}}}, "in_rev-vdW-DF2": {"apart": {"CH3OH*": "O to 1 Ir", "F*": "F to 2 Ir", "CH3O*": "O to 2 Ir", "HF*": "no bond to the slab"}, "along_the_path": {"before": {"eV_against_the_top_on_the_structures_mesh": -0.08, "parting_O5–H6_Å": 1.04, "forming_H6–F7_Å": 1.44, "bonded": "O to 1 Ir; F to 1 Ir"}, "top": {"eV_against_the_top_on_the_structures_mesh": 0.0, "parting_O5–H6_Å": 1.06, "forming_H6–F7_Å": 1.38, "bonded": "O to 1 Ir; F to 1 Ir"}, "after": {"eV_against_the_top_on_the_structures_mesh": -0.22, "parting_O5–H6_Å": 1.66, "forming_H6–F7_Å": 0.96, "bonded": "O to 2 Ir"}}, "at_the_top": {"bonds_to_the_slab_Å": {"O5–Ir(s)": [2.15], "F7–Ir(s)": [2.12]}, "own_bonds_Å": {"C1–H2": 1.1, "C1–H3": 1.1, "C1–H4": 1.1, "C1–O5": 1.44, "O5–H6": 1.06}, "bader_charge_e": -0.51, "bader_charges_e": {"C1": 0.46, "H2": 0.05, "H3": 0.04, "H4": 0.04, "O5": -1.08, "H6": 0.65, "F7": -0.66}, "work_function_eV": {"clean": 5.53, "with_it": 4.86}, "d_band_centre_of_the_bonded_atoms_when_clean_eV": -2.09, "largest_move_of_a_slab_atom_Å": 0.08, "wavenumbers_cm-1": "49i 95 121 135 169 185 245 340 445 969 1048 1129 1141 1360 1420 1436 1440 2186 2948 3027 3054", "structure_Å": "C1 0.00 0.00 3.16; H2 0.74 0.80 3.05; H3 -0.73 0.26 3.94; H4 0.50 -0.95 3.41; O5 -0.70 -0.13 1.91; H6 -1.48 -0.85 1.89; F7 -2.47 -1.68 1.40; Ir(s) 0.26 -0.50 0.02; Ir(s) -2.23 -1.31 -0.67"}}, "run_times": ["a search for a fragment's poses with the learned potential PET-MAD (78 atoms): 302 s on 16 vCPUs (Intel Xeon).", "a search for a step's saddles with the learned potential PET-MAD (79 atoms): 2,120 s on 16 vCPUs (Intel Xeon).", "rev-vdW-DF2 search for a saddle and its ends in our DFT code, with the learned potential PET-MAD choosing the steps (79 atoms): 808 s on 16 vCPUs (AMD EPYC).", "rev-vdW-DF2 relaxation of a slab in our DFT code (72 atoms): 37 s on 16 vCPUs (AMD EPYC).", "rev-vdW-DF2 single point on a slab in our DFT code, with a search for lower electronic states, 3 runs (72 to 79 atoms): 23 to 351 s each on 16 vCPUs (AMD EPYC).", "r²SCAN+rVV10 single point on a slab in our DFT code, with a search for lower electronic states, 2 runs (72 to 79 atoms): 120 to 191 s each on 16 vCPUs (AMD EPYC).", "optB88-vdW single point on a slab in our DFT code, with a search for lower electronic states, 2 runs (72 to 79 atoms): 48 to 79 s each on 16 vCPUs (AMD EPYC, Intel Xeon).", "RPBE single point on a slab in our DFT code, with a search for lower electronic states, 2 runs (72 to 79 atoms): 37 to 109 s each on 16 vCPUs (AMD EPYC, Intel Xeon).", "searches for saddles and their ends with a learned potential, and not DFT (79 atoms): 34 s on one shared H100.", "rev-vdW-DF2 force constants of an adsorbate by finite differences in our DFT code, 2 runs (79 atoms): 1,370 to 1,893 s each on 16 vCPUs (Intel Xeon)."]}